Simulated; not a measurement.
{"formula": "MnZr4S8", "space_group": "F-43m", "property": "altermagnetism and spin splitting", "method": {"name": "r²SCAN", "program": "dft", "known_error": "Its classing of a given order agreed with a second analysis for all 137 antiferromagnets in our tests, so it is as sure as the calculated order and structure."}, "notes": ["The remaining notes are on the crystal's structure and ground state.", "Without a U, r²SCAN can turn an insulating sulfide or selenide with moments into a metal, as r²SCAN did GaV₄S₈ in our tests, though most such metals had no gap in HSE06 either.", "r²SCAN can give a metal moments that are too large, or that the real one lacks, and can choose the wrong order."], "structure": {"cell": {"a": 10.541}, "sites": [["Mn", "4a", 0, 0, 0], ["Zr", "16e", 0.3804, 0.3804, 0.3804], ["S", "16e", 0.1309, 0.1309, 0.1309], ["S", "16e", 0.6215, 0.6215, 0.6215]], "relaxed_in": "r²SCAN", "starting_structure": "a calculated one, made by putting other elements into a structure from the Materials Project or the Crystallography Open Database and relaxing it with the learned potential PET-OMat"}, "values": {"is_altermagnet": false, "largest_spin_moment_within_a_sphere_μB": 4.15}, "ground_state": {"method": "r²SCAN", "program": "dft", "energy_above_hull_meV_per_atom": 14, "magnetic_order": "antiferromagnetic"}, "notes_on_the_results": {"notes": ["In the calculated order, spins are opposed in 2/3 of the Mn–Mn pairs at 7.45 Å and in none at 10.54 Å. The real crystal's pattern can be another.", "It isn't an altermagnet, since a translation takes one spin's atoms to the other's, which makes the two spins' bands the same at every k-point. None of the orders that were searched is one."]}}